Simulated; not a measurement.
{"formula": "Cr2Rh8Pt", "space_group": "C2/m", "property": "electric field gradients and quadrupole couplings", "method": {"name": "r²SCAN", "program": "dft", "known_error": "These runs use the DFT code's usual PAW data, as the ground state did."}, "notes": ["The gradients are for atoms at rest. Vzz is the tensor's principal value of largest size. A coupling is the size of eQVzz/h, for the isotope's tabulated quadrupole moment Q (Stone, IAEA, INDC(NDS)-0833, 2021). A site's number counts its element's sites in the structure's order.", "Spin–orbit coupling is left out, which can move the gradients at and beside Pt. In our tests it moved some heavy elements' by next to nothing, and Bi's in Bi₂Se₃ by over half.", "We haven't compared a gradient at Pt with measurement, so the known error doesn't cover it.", "The gradients are those of the magnetic state, whose order, uneven filling of the orbitals or slight distortion can give a site a gradient or an asymmetry that the structure's symmetry forbids. Where it makes a site's atoms differ, the largest is given. An NQR line leaves out the hyperfine field of that order, which would split it.", "The remaining notes are on the crystal's structure and ground state.", "r²SCAN puts the magnetic metals Cr, Fe and Co too low in energy beside many of their compounds, so one that has been made can seem unstable, most of all where that element is among its competing phases.", "r²SCAN can give a metal moments that are too large, or that the real one lacks, and can choose the wrong order."], "caution": "Some of these results are doubtful; see the notes after them.", "values": {"sites": {"Cr": {"Vzz_1e21_V_per_m2": -0.73, "asymmetry": 0.84, "isotope": "53Cr", "quadrupole_coupling_size_MHz": 2.66, "highest_NQR_line_MHz": 1.48}, "Rh1": {"Vzz_1e21_V_per_m2": 1.61, "asymmetry": 0.26}, "Rh2": {"Vzz_1e21_V_per_m2": -1.58, "asymmetry": 0.09}, "Rh3": {"Vzz_1e21_V_per_m2": 1.15, "asymmetry": 0.11}, "Rh4": {"Vzz_1e21_V_per_m2": 1.42, "asymmetry": 0.17}, "Pt": {"Vzz_1e21_V_per_m2": -1.51, "asymmetry": 0.7, "Vzz_axis": "at 29° to its shortest bond (to Rh)"}}}, "structure": {"cell": {"a": 13.678, "b": 3.81, "c": 6.02, "beta": 105.51}, "sites": [["Cr", "4i", 0.2724, 0, 0.3587], ["Rh", "4i", 0.0954, 0, 0.4557], ["Rh", "4i", 0.1824, 0, 0.9077], ["Rh", "4i", 0.359, 0, 0.8087], ["Rh", "4i", 0.4522, 0, 0.2774], ["Pt", "2a", 0, 0, 0]], "relaxed_in": "r²SCAN", "starting_structure": "a calculated one from the Alexandria database"}, "ground_state": {"method": "r²SCAN", "program": "dft", "energy_above_hull_meV_per_atom": 49, "magnetic_order": "antiferromagnetic"}, "notes_on_the_results": {"notes": ["At Pt, a coarser mesh of k-points changes the gradient by 10%.", "By Löwdin's projections in the DFT code, Pt's d orbitals hold 8.87 electrons, and dxy + dx²−y² − (dxz + dyz)/2 − dz² is +0.02, with z along the axis of Vzz. These counts move charge from anions to cations, so they compare only between sites with like neighbours, and to about 0.03 electron. A positive imbalance makes Vzz more positive, but uneven p orbitals, which aren't counted, often outweigh it.", "The gradient at Pt is what is left of large parts that cancel.", "At Cr, Rh1, Rh2, Rh3 and Rh4, a coarser mesh of k-points may change the gradient by up to a quarter, or by 0.04 × 10²¹ V/m² where it is small.", "Where the asymmetry is near 1, Vzz's sign and axis say little."]}, "run_times": {"this_property": ["r²SCAN single point with electric field gradients (11 atoms, 1,344 k-points, spin-polarised): 3.5 min on 16 vCPUs (Intel Xeon).", "r²SCAN single point with electric field gradients on a coarser k-mesh as a check (11 atoms, 600 k-points, spin-polarised): 3.4 min on 16 vCPUs (Intel Xeon).", "r²SCAN single point (11 atoms, 588 k-points, spin-polarised): 3.3 min on 16 vCPUs (Intel Xeon).", "Together these used 2.7 vCPU-hours."]}}